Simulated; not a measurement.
{"formula": "MgAgSb", "space_group": "P4/nmm", "property": "orbital make-up of the electronic states", "method": {"name": "r²SCAN, with Löwdin's projections of the states", "program": "our DFT code", "known_error": "In our tests on 61 crystals, our DFT code and VASP agreed within 0.05 eV on a centre and 1 point on a share nine times in ten, but another choice of orbitals often changes a share by 10 to 60% of itself, and typically moves a centre by 0.1 eV, or by 0.3 for an early metal's d and 0.7 for a metal's p."}, "notes": ["Our DFT code projects the states on free atoms' orbitals, made orthogonal by Löwdin's method, and our own script averages over energy, so counts and shares are approximate.", "A shell's centre is the mean energy of the middle 80% of its filled states, over all its element's atoms, and its marks are the means around their 10% and 90% points. Its count includes its share of the bonds, so a formally empty shell has one too.", "Energies are from the Fermi level, and states are counted down to −12 eV, or −17 for Sb 5s and Sb 5p. A shell may have gaps between its marks, so its centre is a mean and needn't be a level. Weight in a distant band can pull a mark far out, and the centre too.", "Densities of states are of both spins, and are converged to about 5%, except beside narrow peaks and in dips. Those at the Fermi level are averaged over about 0.1 eV, so beside a steep edge they take in its tail.", "The rest of the states lies in shells that aren't named, such as most elements' outer s, or in no orbital, as between the atoms. Most metals' empty p shells aren't projected on, so their neighbours' counts and shares take in part of that weight.", "These states are calculated without spin–orbit coupling, which would split Sb 5p.", "The remaining notes are on the crystal's structure and ground state.", "A real form can lie above another if it is made at high pressure or temperature. DFT can also misrank two forms, as r²SCAN puts rutile above anatase, and hcp Co above bcc."], "caution": "The crystal's structure or ground state is in some doubt; see the notes after the results.", "values": {"filled_shells": {"Ag 4d": {"electrons_per_atom": 9.9, "centre_eV": -5.58, "lower_mark_eV": -6.4, "upper_mark_eV": -4.3}, "Sb 5s": {"electrons_per_atom": 1.8, "centre_eV": -9.79, "lower_mark_eV": -10.8, "upper_mark_eV": -4.7}, "Sb 5p": {"electrons_per_atom": 4.5, "centre_eV": -3.06, "lower_mark_eV": -6.1, "upper_mark_eV": -0.8}}, "states_at_the_fermi_level_per_eV_per_atom": 0.098, "mean_states_per_eV_per_atom_in_ranges_from_the_fermi_level": {"−1.5 to 0 eV": 0.28, "−0.3 to 0 eV": 0.11, "0 to 0.3 eV": 0.082, "0 to 1.5 eV": 0.24}, "shares_at_the_fermi_level_percent": {"Sb 5p": 51, "Ag 4d": 9, "Sb 5s": 4, "the rest": 36}, "states_at_the_fermi_level_per_eV_per_atom_of_its_element": {"Ag 4d": 0.025, "Sb 5s": 0.011, "Sb 5p": 0.15}}, "structure": {"origin_choice": 2, "cell": {"a": 4.395, "c": 6.895}, "sites": [["Mg", "2c", 0.25, 0.25, 0.3042], ["Ag", "2a", 0.75, 0.25, 0], ["Sb", "2c", 0.25, 0.25, 0.7214]], "relaxed_in": "r²SCAN", "starting_structure": "a calculated one from the Materials Project"}, "ground_state": {"method": "r²SCAN", "program": "our DFT code", "energy_above_hull_meV_per_atom": 46, "magnetic_order": "none"}, "notes_on_the_results": {"notes": ["Within 1.5 eV of the Fermi level the density of states, per eV and atom and averaged over about 0.1 eV, is highest (0.50) at the upper end of that range. Within 1.5 eV of the Fermi level it is lowest (0.079) at +0.25 eV.", "The remaining notes are on the crystal's structure and ground state.", "Another structure of this formula, one from the Materials Project in space group F-43m, lies 26 meV per atom below the crystal."]}, "run_times": {"this_property": ["Our DFT code, r²SCAN single point with density of states (6 atoms, 320 k-points, 2,250-point k-mesh for the density of states): 23 s on 4 vCPUs (AMD EPYC)."]}}